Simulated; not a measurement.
{"material": "amorphous Al₄₅Ti₃₀Hf₂₅ oxide", "family": "amorphous high-κ oxides", "design": {"base": "Al", "second": "Hf", "second_percent": 25, "third": "Ti", "third_percent": 30, "fourth": null, "fourth_percent": 0, "nitrogen": 0}, "nominal_atomic_percent": {"Al": 16.22, "Hf": 9.01, "O": 63.96, "Ti": 10.81}, "method": "One cell of this glass, which learned potentials quenched from the melt and DFT then relaxed. One cell's values scatter about the glass's. Springs kept the hot anions from pairing. So fast a quench leaves more disorder than a real glass has, and the composition may really crystallise or unmix. VASP then calculated the cells in r²SCAN+rVV10 at one k-point, without spin. A cell counts as relaxed if no force is over 0.15 eV/Å. A learned potential proposes how the ions follow a strain or a field, and directions in which it slides are pinned. That can leave one cell's modulus a fifth too high. The moduli are Voigt's averages, an upper bound. Neighbours are counted within 1.32 times the cation's usual distance to its three nearest anions, and their means are over the cations. The mean bond length averages each kind of bond's median. The formation energy is from the elements' crystals and molecules, whose runs had their own cutoff and k-meshes, with no correction. The electrons' responses are plain r²SCAN's. The spectrum is of independent electrons on a finer mesh, with the empty bands raised by HSE06's shift. Tauc's line is fitted where α is 30,000 to 200,000 per cm, and no gap is given where it ends well below the cells' lowest transitions. The index is at 633 nm, from ε∞ in a finite field, with that spectrum's dispersion.", "check_against_measurements": {"summary": "Against measurements on dense films and bulk glasses of oxides and oxynitrides, this method's mean error, and its root-mean-square error in a change, were: density 1% low and 5% (45 cases); Young's modulus 18% low and 21% (29 cases); index 1% high and 3% (34 cases); dielectric constant κ 3% low and 37% (76 cases); Tauc gap 13% low and 23% (31 cases, and 1 with no value). Over amorphous materials of all sorts, they were 1% high and 2% for 50 bond lengths, and 1% high and 13% for 53 coordination numbers. No formation energy or thermal conductivity was compared.", "properties": {"density": {"bar": "met", "least_change_taken_as_resolved": "12%"}, "Young's modulus": {"bar": "missed, with an error in a change of 21% (23% among films), against a bar of 11% and 64% for predicting no change", "least_change_taken_as_resolved": "26%"}, "refractive index": {"bar": "missed, with an error in a change of 4.1% among films, against a bar of 3.5% and 19% for predicting no change", "least_change_taken_as_resolved": "7%"}, "dielectric constant κ": {"bar": "missed, with an error in a change of 37% (45% among films), against a bar of 15% and 90% for predicting no change", "least_change_taken_as_resolved": "57%"}, "Tauc gap": {"bar": "missed, with an error in a change of 23%, against a bar of 9% and 39% for predicting no change", "least_change_taken_as_resolved": "26%"}, "mean bond length": {"bar": "missed, with an error in a change of 2.7% among films, against a bar of 2% and 22% for predicting no change", "least_change_taken_as_resolved": "4%"}, "mean coordination number": {"bar": "missed, with an error in a change of 13% (15% among films), against a bar of 10% and 69% for predicting no change", "least_change_taken_as_resolved": "17%"}}}, "atoms_in_the_cell": {"Al": 16, "Hf": 9, "O": 64, "Ti": 11}, "density_g_per_cm3": 5.199, "youngs_modulus_gpa": 131.95, "mean_coordination": 5.306, "mean_bond_length_angstrom": 1.939, "formation_energy_ev_per_atom": -3.375, "static_dielectric_constant": 14.795, "refractive_index": 2.016, "tauc_gap_ev": 4.372, "bulk_modulus_gpa": 109.139, "shear_modulus_gpa": 50.809, "electronic_dielectric_constant": 3.922, "hse06_gap_between_levels_at_gamma_ev": 3.874, "failures": [], "structure_from_the_learned_potential": {"cubic_cell_side_angstrom": 10.477, "positions_angstrom": {"Al": [[8.864, 4.393, 1.922], [8.029, 9.334, 0.684], [8.437, 7.166, 2.631], [6.982, 4.392, 10.165], [10.46, 9.307, 4.141], [8.874, 1.559, 9.603], [3.695, 7.72, 0.127], [10.121, 0.467, 1.891], [3.142, 0.207, 0.925], [9.142, 0.408, 6.464], [7.407, 7.287, 8.831], [8.467, 4.323, 5.997], [2.644, 4.02, 3.779], [5.188, 5.39, 7.92], [1.405, 2.323, 0.305], [2.135, 5.501, 8.949]], "Hf": [[0.731, 8.049, 0.708], [5.612, 10.282, 9.257], [0.412, 7.818, 7.76], [6.381, 2.33, 7.481], [3.311, 8.97, 3.881], [0.446, 6.147, 4.177], [5.553, 5.88, 2.086], [10.349, 2.52, 3.862], [9.786, 4.525, 9.294]], "O": [[9.014, 7.922, 1.1], [0.43, 9.415, 2.112], [9.225, 5.661, 3.095], [9.108, 3.631, 7.518], [8.781, 7.809, 7.784], [0.386, 9.047, 9.43], [3.578, 0.084, 2.635], [1.666, 2.934, 5.196], [4.042, 8.81, 9.241], [2.359, 6.529, 0.049], [9.877, 1.831, 5.793], [8.283, 3.188, 10.152], [0.012, 6.784, 6.066], [2.445, 6.988, 7.85], [9.322, 7.919, 3.992], [5.328, 9.901, 4.152], [7.096, 8.89, 9.724], [8.055, 5.719, 9.431], [9.905, 9.408, 5.931], [7.046, 3.317, 5.717], [10.071, 4.269, 5.21], [3.744, 2.71, 4.176], [7.057, 9.944, 1.998], [1.803, 0.571, 10.166], [9.641, 0.547, 8.171], [3.774, 4.777, 8.8], [5.311, 4.825, 3.898], [2.802, 0.126, 5.189], [1.781, 1.678, 7.357], [8.778, 2.971, 2.892], [2.468, 5.551, 4.739], [0.298, 6.374, 9.204], [7.394, 0.672, 6.315], [0.687, 1.866, 1.875], [10.247, 4.62, 0.812], [3.269, 4.77, 2.208], [4.957, 1.911, 6.096], [9.042, 0.349, 0.487], [1.013, 4.212, 3.074], [1.018, 6.684, 2.215], [5.369, 3.955, 0.416], [7.904, 5.952, 5.874], [3.981, 7.974, 5.722], [6.762, 7.165, 2.869], [2.014, 3.998, 10.294], [1.881, 9.447, 7.474], [7.325, 5.028, 1.369], [4.158, 7.226, 3.273], [3.204, 2.095, 0.755], [7.203, 1.109, 8.925], [5.845, 6.953, 8.154], [4.936, 0.117, 0.596], [5.004, 9.904, 7.309], [7.042, 8.511, 5.762], [4.699, 5.166, 6.288], [2.672, 8.877, 0.979], [1.07, 4.42, 7.885], [4.758, 1.85, 8.844], [9.86, 0.477, 3.655], [6.098, 1.968, 3.152], [6.309, 4.09, 8.414], [0.081, 2.347, 9.557], [1.466, 8.306, 4.28], [5.121, 6.901, 0.496]], "Ti": [[1.695, 5.13, 1.399], [4.049, 3.216, 9.991], [8.604, 7.56, 5.886], [5.579, 3.083, 4.465], [0.507, 3.123, 6.749], [4.179, 6.209, 4.947], [6.079, 9.947, 5.802], [5.589, 0.331, 2.505], [3.051, 1.694, 5.786], [3.465, 8.495, 7.491], [0.99, 0.327, 8.572]]}}, "structure_relaxed_by_dft": {"cubic_cell_side_angstrom": 10.466, "positions_angstrom": {"Al": [[8.857, 4.396, 1.933], [8.022, 9.312, 0.671], [8.419, 7.158, 2.634], [6.976, 4.387, 10.157], [10.449, 9.291, 4.126], [8.861, 1.549, 9.596], [3.685, 7.72, 0.13], [10.103, 0.456, 1.894], [3.147, 0.213, 0.934], [9.139, 0.407, 6.452], [7.39, 7.28, 8.811], [8.454, 4.329, 5.986], [2.641, 4.005, 3.785], [5.172, 5.381, 7.898], [1.415, 2.317, 0.31], [2.123, 5.51, 8.936]], "Hf": [[0.722, 8.024, 0.698], [5.597, 10.27, 9.241], [0.409, 7.826, 7.742], [6.381, 2.33, 7.482], [3.301, 8.957, 3.863], [0.457, 6.152, 4.184], [5.538, 5.867, 2.08], [10.346, 2.51, 3.855], [9.778, 4.525, 9.288]], "O": [[9.007, 7.902, 1.1], [0.418, 9.391, 2.122], [9.23, 5.665, 3.093], [9.094, 3.635, 7.506], [8.764, 7.805, 7.773], [0.4, 9.051, 9.421], [3.579, 0.1, 2.643], [1.672, 2.94, 5.185], [4.024, 8.801, 9.229], [2.352, 6.531, 0.039], [9.885, 1.828, 5.789], [8.278, 3.185, 10.127], [10.462, 6.778, 6.069], [2.43, 6.988, 7.832], [9.304, 7.916, 3.991], [5.326, 9.858, 4.136], [7.082, 8.874, 9.704], [8.044, 5.721, 9.423], [9.902, 9.39, 5.931], [7.037, 3.319, 5.723], [10.064, 4.269, 5.206], [3.747, 2.71, 4.191], [7.063, 9.921, 1.994], [1.839, 0.58, 10.147], [9.629, 0.557, 8.158], [3.761, 4.779, 8.789], [5.318, 4.812, 3.886], [2.808, 0.119, 5.182], [1.786, 1.686, 7.342], [8.767, 2.976, 2.904], [2.466, 5.544, 4.731], [0.295, 6.376, 9.198], [7.395, 0.686, 6.314], [0.686, 1.853, 1.873], [10.236, 4.616, 0.819], [3.272, 4.76, 2.219], [4.966, 1.886, 6.087], [9.036, 0.337, 0.482], [1.02, 4.198, 3.063], [1.037, 6.674, 2.211], [5.36, 3.958, 0.425], [7.876, 5.95, 5.851], [3.959, 7.955, 5.703], [6.746, 7.152, 2.875], [2.014, 3.997, 10.288], [1.879, 9.454, 7.457], [7.32, 5.022, 1.372], [4.143, 7.203, 3.264], [3.211, 2.106, 0.761], [7.196, 1.104, 8.923], [5.835, 6.945, 8.11], [4.932, 0.11, 0.596], [4.991, 9.893, 7.291], [7.026, 8.525, 5.761], [4.685, 5.114, 6.268], [2.667, 8.873, 0.995], [1.066, 4.412, 7.894], [4.747, 1.842, 8.83], [9.845, 0.473, 3.66], [6.098, 1.948, 3.163], [6.29, 4.092, 8.42], [0.09, 2.328, 9.551], [1.459, 8.282, 4.284], [5.109, 6.889, 0.485]], "Ti": [[1.695, 5.115, 1.405], [4.049, 3.221, 9.971], [8.578, 7.558, 5.876], [5.582, 3.079, 4.466], [0.502, 3.133, 6.732], [4.18, 6.203, 4.944], [6.07, 9.965, 5.789], [5.595, 0.316, 2.506], [3.053, 1.691, 5.79], [3.455, 8.501, 7.472], [0.987, 0.347, 8.57]]}}, "run_times": ["melt and quench on the learned potential PET-MAD-S 1.6 (with VASP's single points, to correct its pressure), 6 runs (97 to 100 atoms): 4,498 to 7,248 s each on 4 vCPUs (AMD EPYC, Intel Xeon).", "r²SCAN+rVV10 relaxation in VASP, 6 runs (97 to 100 atoms): 236 to 1,334 s each on 16 vCPUs (AMD EPYC, Intel Xeon).", "r²SCAN response to a field in VASP, 4 runs (97 to 100 atoms): 806 to 1,548 s each on 16 vCPUs (AMD EPYC, Intel Xeon).", "r²SCAN+rVV10 force constants in VASP, 4 runs (97 to 100 atoms): 746 to 793 s each on 16 vCPUs (AMD EPYC).", "r²SCAN+rVV10 elastic constants in VASP, 6 runs (97 to 100 atoms): 795 to 1,528 s each on 16 vCPUs (AMD EPYC, Intel Xeon).", "HSE06 levels in VASP, 4 runs (97 to 100 atoms): 131 to 229 s each on 16 vCPUs (AMD EPYC, Intel Xeon).", "r²SCAN optical spectrum in VASP, 4 runs (97 to 100 atoms): 413 to 1,721 s each on 16 vCPUs (AMD EPYC, Intel Xeon)."]}